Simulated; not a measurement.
{"material": "amorphous SiO₂/largely crystalline HfO₂ with an oxide layer of Be, at 3.6×10¹⁴ cations/cm²", "family": "thinner and thicker dipole layers between amorphous silica and largely crystalline hafnia", "design": {"dopant": "Be", "codopant": null, "share": 50, "cations": 4}, "added_cations_1e14_per_cm2": {"Be": 3.63}, "method": "Learned potentials made this structure. NEP89 quenched the two films, and PET-MAD relaxed them, and then, with every mass set to 25 u, melted the middle of the stack at 5000 K, held it at 3200 K for 4.5 ps, cooled it to 1400 K in 9 ps and then to 100 K, and relaxed it. r²SCAN at 500 eV (PAW, Γ point, dipole correction) then relaxed it for up to 12 steps, towards 0.12 eV/Å. Atoms tagged 0 stayed where the potentials put them, and those tagged 2 moved as one body. The undoped stacks' and crystalline oxides' values were calculated beforehand in the DFT code, with the same PAW files. A threshold shift is the vacuum step of a blank, which is the same stack with a layer of HfO₂, less this stack's. The blank's layer has as many cations as this one. What HSE06 adds to the blank is taken from a blank with eight. No cell was tested for whether bonds still join the silica to the hafnia.", "check_against_measurements": "At this dose the method failed its check. With La, Al and Y, mean shifts from the blank were 0.165 V off, where predicting no shift gives 0.166, though the three came out in the measured order. From the stack with no layer, which wasn't the check's zero, they were 0.05 V off. The measured values were interpolated or scaled from other doses, and the other elements and quantities are unchecked at this one. No measured shift was compared for Be.", "limits": "There is no silicon channel, gate metal or fixed charge, and the layer was put at the interface by hand. The potentials have no explicit long-range electrostatics. PET-MAD's energies favour large dipoles more than r²SCAN's do, so it probably exaggerates differences between layers. The slab's free faces can set its gap. The melt's height is fixed by an assumed volume for each oxide, which the added thickness mostly repeats.", "note": "This is one small glass. Its step scatters from glass to glass by 0.6 to 1.2 V, depending on the layer, so only the mean of many is a prediction. A state's shares are as the DFT code divides it among the atoms, and another division would give other shares.", "zero_of_the_shifts": "The blank only adds HfO₂ to HfO₂, which should shift nothing, yet its vacuum step lies 0.21 ± 0.05 V from that of the stack with no layer, for an unknown cause. So the zero of these shifts is unsure by about that much, and those from the blank were mostly more negative than the measured ones.", "threshold_shift_of_all_cells_V": {"mean": 0.007, "standard_error": 0.064, "cells": 128, "mean_from_the_stack_with_no_layer": 0.22}, "r2SCAN": {"vacuum_step_hafnia_less_silica_eV": -0.516, "slab_gap_eV": 3.936, "highest_filled_state_shares": {"Si": 0.01, "O": 0.91, "Hf": 0.0, "Be": 0.07}, "lowest_empty_state_shares": {"Si": 0.04, "O": 0.46, "Hf": 0.5, "Be": 0.0}, "threshold_shift_V": -0.636, "largest_force_left_eV_per_angstrom": 0.068, "dopants": {"Be": {"effective_coordination_number": 2.99, "oxygen_bond_angstrom": 1.548, "share_of_its_oxygens_on_Si": 0.8, "share_of_its_oxygens_on_Hf": 0.4}}, "Si_O_Si_bridges": 43, "oxygens_on_one_Si": 10, "O_O_bonds": 0}, "structure_from_the_learned_potentials": {"cell_angstrom": [10.5, 10.5, 27.0], "elements": "Si O O O O Si O Si O O O O O O O O Si O O O O Si Si O Si Si Si Si O O O O O O O O O Si O O O Si Si O O O Si O Si Si Si Si O O Si O O O O O O O Si Si O O Si Si O Si O O Hf O O O Hf O O Hf O Hf Hf Hf O O O Hf Hf Hf O O O O O O O O O O O Hf O Hf Hf O O O Hf Hf O Hf O Hf O O O O O Hf Hf O O O O O Hf O O O O Hf Hf O Hf O O O O O O O Hf Hf O Be Be O O Be Be O", "tags": "11111001100110100000000001110111011111111100100110011011011010110000000121211111112121121212121212212222112111111121222221222111221221112222122211111111", "positions_angstrom": [[1.637, 9.678, 11.342], [4.318, 4.684, 10.571], [8.093, 5.748, 13.666], [2.091, 8.431, 10.432], [4.159, 0.067, 10.327], [8.188, 0.898, 6.712], [1.486, 5.811, 5.063], [4.012, 0.63, 11.855], [10.262, 7.246, 10.406], [5.612, 6.841, 7.059], [10.018, 4.666, 8.322], [10.482, 1.84, 9.18], [0.346, 1.967, 11.976], [2.063, 1.444, 7.683], [8.737, 9.317, 10.23], [3.98, 1.221, 5.734], [5.26, 0.381, 6.305], [0.76, 6.857, 7.378], [5.217, 0.581, 7.905], [10.128, 4.132, 5.816], [8.543, 2.496, 7.038], [6.962, 6.324, 7.858], [1.515, 7.2, 5.972], [6.756, 0.891, 5.9], [4.861, 9.972, 9.014], [1.351, 6.964, 10.673], [0.87, 2.114, 10.533], [6.653, 10.239, 12.69], [9.312, 0.175, 5.737], [3.993, 2.228, 11.725], [6.45, 3.516, 11.126], [2.08, 3.128, 10.258], [3.102, 7.544, 6.186], [8.67, 3.46, 12.224], [0.71, 10.045, 15.104], [2.608, 10.445, 12.351], [6.246, 9.38, 9.589], [1.608, 4.452, 13.756], [1.5, 0.387, 10.139], [0.161, 9.39, 11.964], [6.465, 5.479, 9.178], [3.306, 3.618, 11.262], [1.259, 4.335, 5.776], [4.125, 8.691, 8.32], [1.699, 5.824, 9.581], [7.865, 5.227, 6.992], [2.407, 1.551, 6.052], [8.635, 7.742, 16.116], [7.24, 2.654, 12.26], [0.943, 5.465, 8.199], [9.067, 4.085, 7.071], [7.714, 9.172, 8.998], [6.747, 2.704, 13.82], [0.387, 9.993, 7.602], [9.531, 8.392, 11.268], [2.682, 4.287, 12.561], [1.448, 0.438, 5.356], [5.112, 0.238, 12.96], [6.417, 6.13, 11.684], [7.754, 7.709, 8.291], [1.57, 6.629, 12.184], [8.077, 10.421, 8.057], [5.938, 4.98, 10.641], [7.225, 6.996, 12.828], [0.643, 8.482, 5.419], [5.111, 9.277, 5.98], [0.287, 9.986, 5.979], [4.492, 8.036, 6.864], [2.027, 2.975, 5.319], [0.948, 0.635, 8.603], [1.867, 4.512, 7.279], [0.069, 4.401, 13.251], [8.469, 9.718, 20.399], [1.783, 3.186, 14.728], [4.589, 9.712, 21.885], [5.919, 2.352, 17.098], [9.62, 0.913, 17.878], [7.742, 10.092, 13.849], [7.221, 1.053, 11.803], [2.436, 6.242, 16.498], [3.493, 8.054, 16.271], [4.845, 8.089, 17.794], [0.635, 0.957, 21.496], [2.013, 9.571, 16.542], [7.354, 0.97, 20.116], [9.015, 6.16, 18.255], [6.056, 6.534, 17.302], [5.886, 0.964, 21.509], [7.444, 6.206, 15.711], [3.226, 6.202, 20.405], [3.344, 9.671, 18.322], [1.78, 9.704, 21.923], [6.283, 4.488, 15.975], [4.589, 6.206, 21.886], [3.595, 6.19, 18.232], [1.781, 6.202, 21.923], [8.62, 7.75, 12.39], [7.034, 6.218, 21.937], [1.784, 2.703, 21.922], [0.477, 2.358, 17.377], [4.639, 4.462, 19.921], [0.637, 7.955, 21.5], [4.635, 0.96, 19.924], [0.636, 4.455, 21.499], [2.24, 2.878, 16.604], [3.73, 7.759, 13.349], [4.592, 2.714, 21.878], [9.462, 2.111, 14.21], [7.426, 2.826, 15.677], [9.71, 8.07, 17.729], [1.015, 7.623, 16.891], [4.66, 0.887, 17.77], [2.033, 5.873, 14.493], [9.834, 4.322, 17.758], [9.882, 0.969, 19.912], [3.579, 2.804, 18.263], [9.886, 7.963, 19.916], [4.639, 7.954, 19.927], [9.839, 9.718, 21.87], [5.886, 4.464, 21.511], [8.472, 6.218, 20.404], [6.272, 8.644, 12.359], [7.357, 7.966, 20.119], [7.035, 2.716, 21.931], [7.032, 9.716, 21.928], [8.578, 9.673, 18.344], [5.022, 4.466, 17.586], [3.07, 0.94, 16.428], [2.108, 0.955, 20.108], [9.84, 6.213, 21.878], [8.751, 4.417, 16.047], [8.47, 2.719, 20.4], [3.225, 9.706, 20.406], [0.517, 9.93, 17.798], [9.427, 0.264, 14.612], [1.18, 4.784, 17.166], [9.884, 4.466, 19.915], [2.112, 7.953, 20.115], [7.356, 4.471, 20.12], [2.108, 4.454, 20.11], [8.609, 2.742, 18.304], [9.842, 2.714, 21.872], [5.888, 7.962, 21.514], [3.224, 2.706, 20.401], [5.75, 9.786, 17.379], [9.989, 2.835, 12.944], [5.141, 8.012, 13.424], [3.612, 4.477, 16.26], [6.31, 7.202, 14.234], [2.58, 6.872, 13.292], [9.079, 4.765, 13.039], [8.461, 0.961, 16.22]]}, "structure_after_r2SCAN": {"cell_angstrom": [10.5, 10.5, 27.0], "elements": "Si O O O O Si O Si O O O O O O O O Si O O O O Si Si O Si Si Si Si O O O O O O O O O Si O O O Si Si O O O Si O Si Si Si Si O O Si O O O O O O O Si Si O O Si Si O Si O O Hf O O O Hf O O Hf O Hf Hf Hf O O O Hf Hf Hf O O O O O O O O O O O Hf O Hf Hf O O O Hf Hf O Hf O Hf O O O O O Hf Hf O O O O O Hf O O O O Hf Hf O Hf O O O O O O O Hf Hf O Be Be O O Be Be O", "tags": "11111001100110100000000001110111011111111100100110011011011010110000000121211111112121121212121212212222112111111121222221222111221221112222122211111111", "positions_angstrom": [[1.653, 9.629, 11.339], [4.354, 4.617, 10.604], [8.125, 5.675, 13.68], [2.121, 8.379, 10.443], [4.161, 0.073, 10.322], [8.188, 0.898, 6.712], [1.486, 5.811, 5.063], [4.035, 0.58, 11.874], [10.289, 7.216, 10.391], [5.612, 6.841, 7.059], [10.018, 4.666, 8.322], [10.5, 1.837, 9.2], [0.36, 1.902, 11.996], [2.063, 1.444, 7.683], [8.742, 9.276, 10.238], [3.98, 1.221, 5.734], [5.26, 0.381, 6.305], [0.76, 6.857, 7.378], [5.217, 0.581, 7.905], [10.128, 4.132, 5.816], [8.543, 2.496, 7.038], [6.962, 6.324, 7.858], [1.515, 7.2, 5.972], [6.756, 0.891, 5.9], [4.861, 9.972, 9.014], [1.37, 6.919, 10.686], [0.891, 2.067, 10.561], [6.676, 10.151, 12.673], [9.312, 0.175, 5.737], [4.043, 2.182, 11.802], [6.502, 3.447, 11.096], [2.132, 3.045, 10.291], [3.102, 7.544, 6.186], [8.686, 3.38, 12.251], [0.75, 9.943, 15.1], [2.618, 10.409, 12.341], [6.249, 9.383, 9.588], [1.63, 4.362, 13.786], [1.495, 0.335, 10.131], [0.177, 9.342, 11.96], [6.469, 5.461, 9.172], [3.345, 3.553, 11.3], [1.259, 4.335, 5.776], [4.125, 8.691, 8.32], [1.715, 5.791, 9.577], [7.865, 5.227, 6.992], [2.407, 1.551, 6.052], [8.689, 7.618, 16.114], [7.253, 2.577, 12.262], [0.943, 5.465, 8.199], [9.067, 4.085, 7.071], [7.718, 9.17, 9.005], [6.755, 2.612, 13.82], [0.387, 9.993, 7.602], [9.545, 8.342, 11.268], [2.688, 4.231, 12.573], [1.448, 0.438, 5.356], [5.13, 0.13, 12.958], [6.461, 6.048, 11.693], [7.754, 7.709, 8.291], [1.575, 6.565, 12.191], [8.077, 10.421, 8.057], [5.976, 4.917, 10.64], [7.258, 6.921, 12.842], [0.643, 8.482, 5.419], [5.111, 9.277, 5.98], [0.287, 9.986, 5.979], [4.492, 8.036, 6.864], [2.027, 2.975, 5.319], [0.948, 0.635, 8.603], [1.867, 4.512, 7.279], [0.086, 4.315, 13.294], [8.547, 9.588, 20.403], [1.818, 3.088, 14.74], [4.666, 9.581, 21.889], [5.961, 2.208, 17.086], [9.658, 0.789, 17.885], [7.789, 10.006, 13.808], [7.216, 0.979, 11.784], [2.473, 6.126, 16.519], [3.53, 7.93, 16.272], [4.879, 7.98, 17.794], [0.712, 0.827, 21.5], [2.045, 9.454, 16.54], [7.432, 0.839, 20.12], [9.053, 6.031, 18.253], [6.09, 6.428, 17.295], [5.964, 0.834, 21.513], [7.48, 6.094, 15.727], [3.304, 6.072, 20.409], [3.393, 9.547, 18.323], [1.857, 9.574, 21.927], [6.337, 4.364, 16.006], [4.666, 6.076, 21.89], [3.648, 6.061, 18.238], [1.859, 6.072, 21.927], [8.653, 7.669, 12.383], [7.112, 6.088, 21.941], [1.862, 2.573, 21.926], [0.507, 2.246, 17.368], [4.716, 4.332, 19.925], [0.715, 7.825, 21.504], [4.713, 0.829, 19.928], [0.714, 4.325, 21.503], [2.278, 2.761, 16.614], [3.737, 7.693, 13.33], [4.67, 2.584, 21.882], [9.468, 2.012, 14.223], [7.47, 2.706, 15.684], [9.757, 7.943, 17.734], [1.058, 7.512, 16.897], [4.701, 0.761, 17.768], [2.064, 5.786, 14.506], [9.875, 4.193, 17.756], [9.959, 0.839, 19.916], [3.63, 2.687, 18.263], [9.964, 7.833, 19.92], [4.717, 7.824, 19.931], [9.917, 9.588, 21.874], [5.963, 4.334, 21.515], [8.55, 6.088, 20.408], [6.302, 8.548, 12.359], [7.435, 7.836, 20.123], [7.112, 2.586, 21.935], [7.109, 9.586, 21.932], [8.634, 9.545, 18.345], [5.049, 4.348, 17.598], [3.101, 0.825, 16.437], [2.186, 0.824, 20.112], [9.918, 6.083, 21.882], [8.798, 4.297, 16.042], [8.548, 2.589, 20.404], [3.302, 9.575, 20.41], [0.567, 9.82, 17.8], [9.466, 0.159, 14.61], [1.228, 4.666, 17.188], [9.961, 4.336, 19.919], [2.19, 7.823, 20.119], [7.434, 4.341, 20.124], [2.186, 4.324, 20.114], [8.65, 2.617, 18.303], [9.92, 2.584, 21.876], [5.965, 7.832, 21.518], [3.302, 2.576, 20.405], [5.798, 9.666, 17.397], [10.001, 2.75, 12.974], [5.155, 7.907, 13.427], [3.659, 4.361, 16.26], [6.326, 7.113, 14.241], [2.59, 6.795, 13.307], [9.099, 4.675, 13.074], [8.504, 0.83, 16.22]]}, "run_times": ["melt and quench of 2 cells with the learned potential PET-MAD, 64 runs (152 atoms): 2,042 to 4,110 s each on 4 vCPUs (AMD EPYC, Intel Xeon).", "r²SCAN relaxation, 128 runs (152 atoms): 95 to 919 s each on 16 vCPUs (AMD EPYC, Intel Xeon).", "HSE06 single point, 4 runs (152 atoms): 384 to 696 s each on 16 vCPUs (AMD EPYC, Intel Xeon)."]}